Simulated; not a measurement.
{"material": "amorphous SiO₂/largely crystalline HfO₂ with an oxide layer of 75% La and 25% Mg", "family": "dipole layers between amorphous silica and largely crystalline hafnia", "design": {"dopant": "La", "codopant": "Mg", "share": 25}, "added_cations_1e14_per_cm2": {"La": 5.44, "Mg": 1.81}, "method": "Learned potentials made this structure. NEP89 quenched the two films, and PET-MAD relaxed them, and then, with every mass set to 25 u, melted the middle of the stack at 5000 K, held it at 3200 K for 4.5 ps, cooled it to 1400 K in 9 ps and then to 100 K, and relaxed it. r²SCAN at 500 eV (PAW, Γ point, dipole correction) then relaxed it for up to 12 steps, towards 0.12 eV/Å. Atoms tagged 0 stayed where the potentials put them, and those tagged 2 moved as one body. The undoped stacks' and crystalline oxides' values were calculated beforehand in the DFT code, with the same PAW files. A threshold shift is the vacuum step of a blank, which is the same stack with a layer of HfO₂, less this stack's.", "check_against_measurements": "This method missed its check: for six elements, differences between mean shifts were 0.32 V off, where 0.25 was allowed and predicting no change gives 0.44. That supports a large change's direction, and not its size. The other quantities are unchecked.", "limits": "There is no silicon channel, gate metal or fixed charge, and the layer was put at the interface by hand. The potentials have no explicit long-range electrostatics. PET-MAD's energies favour large dipoles more than r²SCAN's do, so it probably exaggerates differences between layers. The slab's free faces can set its gap. The melt's height is fixed by an assumed volume for each oxide, which the added thickness mostly repeats.", "note": "This is one small glass. Its step scatters from glass to glass by 0.6 to 1.2 V, depending on the layer, so only the mean of many is a prediction. A state's shares are as the DFT code divides it among the atoms, and another division would give other shares.", "zero_of_the_shifts": "The blank only adds HfO₂ to HfO₂, which should shift nothing, yet its vacuum step lies 0.26 ± 0.05 V from that of the stack with no layer, for an unknown cause. So the zero of these shifts is unsure by about that much, and those from the blank were mostly more negative than the measured ones.", "threshold_shift_of_all_cells_V": {"mean": -0.544, "standard_error": 0.069, "cells": 126, "mean_from_the_stack_with_no_layer": -0.279}, "r2SCAN": {"vacuum_step_hafnia_less_silica_eV": -1.236, "slab_gap_eV": 3.817, "highest_filled_state_shares": {"Si": 0.0, "O": 0.94, "Hf": 0.06, "La": 0.0, "Mg": 0.0}, "lowest_empty_state_shares": {"Si": 0.0, "O": 0.43, "Hf": 0.56, "La": 0.01, "Mg": 0.0}, "threshold_shift_V": 0.615, "largest_force_left_eV_per_angstrom": 0.098, "dopants": {"La": {"effective_coordination_number": 5.29, "oxygen_bond_angstrom": 2.414, "share_of_its_oxygens_on_Si": 0.44, "share_of_its_oxygens_on_Hf": 0.59}, "Mg": {"effective_coordination_number": 4.47, "oxygen_bond_angstrom": 2.014, "share_of_its_oxygens_on_Si": 0.4, "share_of_its_oxygens_on_Hf": 0.8}}, "Si_O_Si_bridges": 42, "oxygens_on_one_Si": 13, "O_O_bonds": 0}, "structure_from_the_learned_potentials": {"cell_angstrom": [10.5, 10.5, 30.0], "elements": "Si O O Si Si O O O O Si O O O Si O Si O Si O O O O Si O Si Si Si Si O O Si O O O Si Si Si Si O O O O Si O O O Si O O O O O O O O Si O O O O O O O O O Si O Si O Si O Si O O O Hf O O Hf O Hf Hf Hf O O Hf Hf O Hf O O O Hf O Hf O O O O O Hf Hf O O Hf O Hf O O O O O O Hf Hf O O Hf O O O O O Hf O Hf O O O Hf O Hf O O O Hf Hf O O Hf O O O O O O O O La O Mg La La La Mg O O O O La O La O", "tags": "0111101011101010110111000111001100110100100001010011111111011110001000012122112121212112222112111121222122111121111221221211222222122112121121211111111111111111111", "positions_angstrom": [[6.169, 8.598, 8.875], [2.151, 5.143, 13.94], [9.435, 2.966, 10.394], [9.346, 0.178, 11.75], [5.606, 3.921, 12.391], [3.147, 6.063, 7.116], [1.647, 6.658, 11.809], [7.966, 6.501, 6.372], [5.592, 7.981, 10.299], [9.291, 4.223, 14.584], [6.986, 3.393, 11.527], [3.481, 0.656, 8.535], [9.346, 9.174, 16.97], [1.668, 5.991, 7.806], [8.778, 3.277, 15.81], [1.436, 3.488, 6.507], [6.711, 0.842, 16.348], [5.958, 10.497, 17.63], [7.749, 8.847, 9.066], [2.722, 1.14, 11.358], [5.297, 0.954, 10.54], [2.079, 9.036, 10.68], [9.06, 3.06, 6.852], [9.16, 4.525, 7.497], [2.323, 1.757, 8.723], [8.52, 3.015, 11.794], [5.16, 6.537, 13.992], [1.349, 7.581, 10.515], [2.502, 4.258, 5.494], [5.231, 5.897, 5.716], [8.739, 7.767, 9.823], [5.695, 2.481, 13.429], [0.892, 1.212, 9.245], [1.892, 6.64, 9.286], [6.228, 6.854, 11.319], [2.124, 6.658, 13.381], [6.396, 6.218, 6.86], [1.738, 3.586, 13.775], [6.425, 4.864, 7.797], [9.197, 1.808, 7.886], [9.002, 5.778, 14.909], [5.918, 7.503, 7.715], [6.14, 3.351, 7.22], [2.119, 2.193, 7.171], [5.834, 2.175, 8.289], [2.726, 3.01, 9.672], [3.899, 4.96, 6.143], [5.451, 6.923, 15.521], [10.445, 3.09, 5.912], [4.702, 3.563, 6.471], [0.438, 10.443, 12.223], [4.148, 3.43, 11.772], [8.979, 4.075, 12.966], [2.954, 9.893, 13.081], [6.18, 7.355, 12.91], [2.793, 2.786, 11.272], [3.671, 7.109, 13.582], [9.248, 0.431, 10.153], [7.493, 2.953, 6.337], [5.4, 4.946, 13.726], [5.63, 5.395, 11.296], [10.219, 7.99, 10.558], [8.424, 9.459, 12.154], [9.209, 6.753, 8.704], [0.376, 6.528, 6.885], [5.028, 0.92, 8.954], [7.877, 6.958, 10.985], [9.854, 1.72, 9.368], [5.696, 10.062, 8.454], [9.309, 6.097, 7.255], [1.32, 4.409, 7.866], [2.025, 10.241, 11.803], [7.414, 10.101, 22.689], [8.14, 8.834, 14.779], [2.161, 2.366, 24.454], [5.665, 3.737, 22.979], [7.482, 5.716, 18.577], [2.133, 6.812, 20.456], [3.916, 6.321, 24.082], [3.7, 8.808, 19.205], [2.164, 3.736, 22.981], [2.409, 9.992, 18.356], [9.164, 8.987, 22.982], [9.277, 1.17, 17.474], [5.667, 5.175, 24.505], [7.172, 1.774, 20.426], [0.206, 7.394, 20.283], [7.413, 7.575, 22.497], [0.416, 6.322, 24.082], [0.412, 7.574, 22.497], [9.164, 7.617, 24.455], [5.748, 8.544, 20.91], [4.164, 7.305, 20.347], [5.666, 10.426, 24.504], [0.313, 2.299, 16.57], [4.46, 0.642, 17.82], [5.834, 3.833, 17.023], [9.319, 3.506, 20.921], [2.161, 7.616, 24.457], [4.252, 6.159, 18.454], [2.164, 8.986, 22.983], [7.416, 6.322, 24.081], [3.909, 7.574, 22.498], [5.408, 0.915, 20.628], [0.414, 1.073, 24.079], [0.414, 10.1, 22.691], [9.1, 9.898, 18.912], [2.078, 3.458, 20.837], [2.709, 8.802, 16.716], [0.066, 3.228, 18.666], [0.41, 2.324, 22.495], [5.91, 8.948, 17.214], [2.132, 1.001, 19.894], [9.088, 4.686, 19.314], [7.361, 7.305, 20.43], [9.164, 10.425, 24.505], [3.908, 2.324, 22.496], [5.715, 4.559, 18.936], [0.416, 4.851, 22.692], [2.165, 10.424, 24.506], [1.913, 3.614, 16.812], [5.662, 2.367, 24.45], [5.764, 6.026, 20.484], [0.39, 2.158, 20.395], [2.167, 5.174, 24.506], [3.915, 1.073, 24.08], [9.162, 2.367, 24.451], [3.915, 4.85, 22.692], [5.662, 7.616, 24.453], [9.165, 3.738, 22.979], [7.508, 3.173, 18.97], [7.415, 1.073, 24.078], [3.914, 10.1, 22.692], [9.168, 8.772, 20.861], [1.704, 0.876, 16.95], [5.664, 8.988, 22.981], [3.872, 2.093, 20.399], [7.41, 2.326, 22.494], [5.682, 3.419, 20.786], [8.633, 0.035, 15.768], [9.166, 5.176, 24.505], [0.633, 9.131, 19.132], [7.415, 4.853, 22.689], [9.068, 6.145, 20.744], [0.324, 3.553, 14.63], [3.978, 3.338, 18.829], [10.283, 0.832, 15.058], [1.021, 7.632, 14.067], [2.114, 4.874, 18.707], [2.667, 2.44, 14.376], [7.425, 2.642, 17.048], [4.0, 2.641, 16.337], [9.122, 7.534, 13.213], [1.618, 9.798, 14.996], [4.351, 7.745, 17.074], [0.038, 6.039, 18.722], [7.951, 8.24, 18.79], [1.545, 3.342, 12.158], [7.091, 0.304, 18.816], [7.684, 7.295, 16.649], [8.713, 1.522, 12.461], [5.361, 0.558, 12.623], [9.216, 0.966, 20.301]]}, "structure_after_r2SCAN": {"cell_angstrom": [10.5, 10.5, 30.0], "elements": "Si O O Si Si O O O O Si O O O Si O Si O Si O O O O Si O Si Si Si Si O O Si O O O Si Si Si Si O O O O Si O O O Si O O O O O O O O Si O O O O O O O O O Si O Si O Si O Si O O O Hf O O Hf O Hf Hf Hf O O Hf Hf O Hf O O O Hf O Hf O O O O O Hf Hf O O Hf O Hf O O O O O O Hf Hf O O Hf O O O O O Hf O Hf O O O Hf O Hf O O O Hf Hf O O Hf O O O O O O O O La O Mg La La La Mg O O O O La O La O", "tags": "0111101011101010110111000111001100110100100001010011111111011110001000012122112121212112222112111121222122111121111221221211222222122112121121211111111111111111111", "positions_angstrom": [[6.169, 8.598, 8.875], [2.518, 5.199, 13.825], [9.418, 2.927, 10.421], [9.257, 0.093, 11.648], [5.633, 3.968, 12.49], [3.147, 6.063, 7.116], [1.796, 6.764, 11.811], [7.966, 6.501, 6.372], [5.608, 7.919, 10.28], [9.487, 4.293, 14.519], [6.996, 3.372, 11.667], [3.481, 0.656, 8.535], [9.814, 9.406, 16.752], [1.668, 5.991, 7.806], [9.07, 3.339, 15.747], [1.436, 3.488, 6.507], [7.0, 1.031, 16.228], [6.304, 10.686, 17.523], [7.749, 8.847, 9.066], [2.627, 1.177, 11.359], [5.259, 0.963, 10.536], [2.066, 9.101, 10.613], [9.06, 3.06, 6.852], [9.16, 4.525, 7.497], [2.323, 1.757, 8.723], [8.53, 2.941, 11.837], [5.293, 6.655, 14.005], [1.395, 7.613, 10.496], [2.502, 4.258, 5.494], [5.231, 5.897, 5.716], [8.739, 7.769, 9.834], [5.693, 2.636, 13.664], [0.892, 1.212, 9.245], [1.892, 6.64, 9.286], [6.276, 6.823, 11.309], [2.313, 6.732, 13.37], [6.396, 6.218, 6.86], [1.954, 3.692, 13.701], [6.425, 4.864, 7.797], [9.197, 1.808, 7.886], [9.122, 5.845, 14.778], [5.918, 7.503, 7.715], [6.14, 3.351, 7.22], [2.119, 2.193, 7.171], [5.834, 2.175, 8.289], [2.779, 3.021, 9.64], [3.899, 4.96, 6.143], [5.704, 7.07, 15.494], [10.445, 3.09, 5.912], [4.702, 3.563, 6.471], [0.332, 10.355, 12.165], [4.242, 3.279, 11.804], [9.121, 3.971, 12.959], [2.822, 9.921, 13.077], [6.316, 7.353, 12.883], [2.82, 2.817, 11.236], [3.82, 7.298, 13.625], [9.222, 0.412, 10.071], [7.493, 2.953, 6.337], [5.395, 5.037, 13.794], [5.623, 5.372, 11.359], [10.255, 7.925, 10.559], [8.379, 9.298, 11.865], [9.209, 6.753, 8.704], [0.376, 6.528, 6.885], [5.028, 0.92, 8.954], [7.9, 6.845, 10.924], [9.854, 1.72, 9.368], [5.696, 10.062, 8.454], [9.309, 6.097, 7.255], [1.32, 4.409, 7.866], [1.927, 10.255, 11.782], [7.844, 10.271, 22.543], [8.572, 9.051, 14.619], [2.591, 2.535, 24.309], [6.095, 3.907, 22.833], [7.912, 5.916, 18.415], [2.556, 6.993, 20.317], [4.346, 6.49, 23.936], [4.132, 8.944, 19.05], [2.594, 3.905, 22.836], [2.85, 10.202, 18.258], [9.594, 9.157, 22.836], [9.585, 1.335, 17.346], [6.097, 5.345, 24.36], [7.588, 1.935, 20.308], [0.639, 7.568, 20.129], [7.843, 7.745, 22.352], [0.846, 6.492, 23.936], [0.842, 7.744, 22.352], [9.594, 7.786, 24.309], [6.178, 8.719, 20.76], [4.593, 7.461, 20.216], [6.096, 10.595, 24.359], [0.709, 2.456, 16.453], [4.803, 0.829, 17.724], [6.288, 4.008, 16.906], [9.781, 3.699, 20.776], [2.591, 7.785, 24.311], [4.656, 6.308, 18.354], [2.594, 9.156, 22.837], [7.846, 6.492, 23.935], [4.339, 7.744, 22.353], [5.825, 1.092, 20.517], [0.844, 1.242, 23.934], [0.844, 10.27, 22.546], [9.547, 10.09, 18.726], [2.506, 3.634, 20.682], [3.07, 8.966, 16.641], [0.477, 3.389, 18.498], [0.84, 2.494, 22.35], [6.277, 9.14, 17.087], [2.552, 1.166, 19.801], [9.507, 4.882, 19.17], [7.799, 7.512, 20.273], [9.594, 10.595, 24.359], [4.338, 2.494, 22.35], [6.13, 4.728, 18.815], [0.846, 5.021, 22.546], [2.595, 10.594, 24.36], [2.36, 3.721, 16.651], [6.092, 2.537, 24.305], [6.217, 6.204, 20.346], [0.81, 2.342, 20.253], [2.597, 5.344, 24.361], [4.345, 1.243, 23.934], [9.592, 2.537, 24.305], [4.345, 5.02, 22.546], [6.092, 7.786, 24.308], [9.595, 3.908, 22.834], [7.924, 3.374, 18.898], [7.845, 1.243, 23.932], [4.344, 10.27, 22.546], [9.577, 8.94, 20.713], [1.938, 0.954, 16.897], [6.094, 9.158, 22.835], [4.295, 2.275, 20.249], [7.84, 2.496, 22.349], [6.094, 3.59, 20.659], [8.94, 0.289, 15.608], [9.596, 5.345, 24.359], [1.047, 9.307, 19.003], [7.845, 5.022, 22.544], [9.487, 6.324, 20.597], [0.581, 3.809, 14.592], [4.423, 3.511, 18.679], [10.591, 1.058, 14.921], [1.131, 7.545, 14.117], [2.542, 5.012, 18.528], [2.842, 2.487, 14.247], [7.816, 2.732, 17.041], [4.52, 2.888, 16.027], [9.291, 7.558, 13.072], [1.604, 9.679, 15.113], [4.696, 7.934, 17.044], [0.474, 6.212, 18.582], [8.382, 8.454, 18.611], [1.625, 3.481, 12.098], [7.46, 0.509, 18.675], [8.011, 7.504, 16.51], [8.658, 1.405, 12.44], [4.981, 0.811, 12.656], [9.651, 1.14, 20.138]]}, "run_times": ["melt and quench of 2 cells with the learned potential PET-MAD, 64 runs (163 atoms): 2,056 to 5,463 s each on 4 vCPUs (AMD EPYC, Intel Xeon).", "r²SCAN relaxation, 126 runs (163 atoms): 130 to 1,142 s each on 16 vCPUs (AMD EPYC, Intel Xeon).", "HSE06 single point, 4 runs (163 atoms): 418 to 1,018 s each on 16 vCPUs (AMD EPYC, Intel Xeon)."]}